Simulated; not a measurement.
{"subject": "α-Ga₂O₃ with Al on 1.56% of the Ga sites (6.5×10²⁰ cm⁻³)", "series": ["Dopants on 1.56% of the Ga sites of α-Ga₂O₃ (6.5×10²⁰ cm⁻³)", "Al on Ga in α-Ga₂O₃"], "host": {"name": "α-Ga₂O₃", "space_group": "R-3c", "conventional_vectors_ang": {"a": [4.986, 0.0, 0.0], "b": [-2.493, 4.318, 0.0], "c": [0.0, 0.0, 13.444]}, "about": "Its lattice was relaxed beforehand in our DFT code, with r²SCAN.", "conduction_edge_at": "Γ", "valence_edge_at": "0.45 of the way from Γ to X"}, "cell": {"about": "One neutral dopant in a periodic cell with the undoped lattice, so the dopants form an ordered array, all of them substitutional, with no pairs, clusters or compensating defects. It doesn't show whether so much can be dissolved, or how much of it would be active in a real sample. In particular, one neutral dopant can't form a negative DX centre by taking another's electron.", "formula": "Ga63O96Al", "nearest_dopants_apart_ang": 12.4, "vectors_ang": [[9.971, 5.757, 4.481], [-9.971, 5.757, 4.481], [0.0, -11.514, 4.481]]}, "structure": {"method": "r²SCAN in VASP 6.6.1 (our patched build), on a k-mesh of 3×3×3, through Γ, with our own optimiser. PBEsol first relaxed 6 starts with no symmetry in a cell of 80 atoms: the dopant on its site, with its neighbours moved out or in, with a bond broken in either of two ways, and shaken. r²SCAN then relaxed the lowest few there, each with the symmetry that it nearly had, and the best once more with no symmetry and a bond stretched. The lowest, and up to three others that might be lower at this concentration, were then relaxed in this cell. A form with less symmetry is taken only if it's lower by about 0.03 eV. In r²SCAN, a dopant whose valence differs from the replaced atom's began with a moment, and unless one is given lost it, or was lower without it. A hybrid's own relaxation, which wasn't run, might trap a carrier that this leaves free.", "site": "Ga site, beside 6 O", "point_group": "3", "keeps_the_site's_symmetry": true, "dopant's_move_ang": 0.06, "bonds_ang": ["O 1.880", "O 1.880", "O 1.880", "O 1.988", "O 1.988", "O 1.988"], "the_replaced_atom's_bonds_ang": ["O 1.927", "O 1.927", "O 1.927", "O 2.071", "O 2.071", "O 2.071"], "atoms_near_the_dopant_ang": ["Al 0.000 0.000 0.000", "O -1.667 0.125 -0.861", "O 0.942 1.381 -0.861", "O 0.725 -1.506 -0.861", "O -0.755 -1.275 1.326", "O -0.727 1.291 1.326", "O 1.482 -0.016 1.326", "Ga 0.000 0.000 2.782", "Ga -2.478 1.432 0.529", "Ga -0.001 -2.863 0.529", "Ga 2.480 1.430 0.529", "Ga -2.476 -1.419 -1.691", "Ga 0.009 2.854 -1.691", "Ga 2.467 -1.435 -1.691", "O -1.513 -2.879 -0.883", "O -1.737 2.750 -0.883", "O 3.249 0.129 -0.883", "O 1.737 -0.130 -3.126", "O -0.981 -1.439 -3.126", "O -0.756 1.569 -3.126", "Ga -2.485 -1.434 2.177", "Ga 0.000 2.869 2.177", "Ga 2.485 -1.435 2.177", "Ga 2.489 1.430 -2.292", "Ga -0.006 -2.871 -2.292", "Ga -2.483 1.440 -2.292", "O -3.470 0.002 1.358", "O 1.737 3.004 1.358", "O 1.733 -3.006 1.358", "Ga 0.000 0.000 -3.945", "O 0.977 -1.441 3.594", "O 0.759 1.567 3.594", "O -1.736 -0.126 3.594"]}, "lattice_strain": {"method": "r²SCAN in VASP 6.6.1 (our patched build): the doped cell's stress, less the undoped cell's and corrected for the plane waves' cutoff and the forces left on its atoms, over the host's stiffness. This is the strain that would free the cell, to first order, averaged over the dopant's orientations. It includes the free carriers' own effect. The bands below are at the undoped lattice, and the gap's further change is the undoped host's under this strain, in r²SCAN.", "known_error": "Against measured lattices, for 17 dopants in Si, Ge, diamond, GaAs, GaSb and two oxides, the median error in the strain over the dopants' density was 0.25 Å³, or 9%, with every sign right, which passed our check. In those oxides, Nb's in SrTiO₃ was 1% too large, and Sn's in In₂O₃ 37% too small. It has no layered host.", "mean_linear_strain_percent": -0.066, "by_axis_percent": {"across c": -0.075, "along c": -0.049}, "linear_strain_over_the_dopants'_density_ang3": -1.02, "gap's_further_change_eV": 0.023}, "bands": {"method": "Each method is a self-consistent run in VASP 6.6.1 (our patched build) on the structure above, with a Gaussian smearing of 0.08 eV and no spin–orbit coupling. Our own script unfolds its orbitals by projecting them on the host's Bloch states. A doped cell's band edge is where most of the weight of the host's edge state has gone, so the dopant's own states may lie in the gap beyond it. Where the dopant splits degenerate states, an edge or valley is the mean of those that fold onto one k-point of the cell. Changes are from the same cell with no dopant, and an edge's own shift is against the mean potential at the cores of the host's atoms beyond the dopant's neighbours. A share on an atom is that of the weight within all the atoms' spheres. Carriers count as free where over half of their orbital (or 35%, if that gives a whole number of them) lies on the host's few states nearest the edge, or nearly all on its nearest dozen, and the edge itself holds some. Two filled orbitals that share one such state evenly count as one. The plane waves reach 430 eV, with the PAW files Al_GW, Ga_d_GW and O_GW. The array folds host states near the conduction edge onto each other, and the dopant's self-consistent potential mixes them. The scattering potential is the root-mean-square matrix element between those that first become nearly level, about 1.04 eV from the edge and 0.59 Å⁻¹ apart, times the cell's volume. Where a second band is nearly level at the same wavevector, the mean includes the element with it too, which may be zero by symmetry. In the Born approximation the rate of scattering between them goes as its square. It isn't a mobility, and says nothing of scattering between other states. It's left out where the dopant mixes them strongly with further levels.", "known_error": "For 11 isovalent dopants in tetrahedral hosts and In₂O₃, HSE06's change of gap, with the lattice free, always had the measured sign, and a median error of 0.02 eV, or 18% (15 to 34% in the meta-GGAs). It missed our check on the differences between one host's dopants. In our tests on F in ZnO and Al in Si, a cutoff of 620 eV with finer grids moved the meta-GGAs' change of gap, Fermi level and mass by at most 1%. For Al in 54 atoms of Si, a finer k-mesh moved HSE06's by 3%, 1% and under 1%. The array's shape matters. For 147 dopants in two shapes of cell, scaled to one concentration, r²SCAN's change of gap differed by a median of 0.012 eV (28% of it), and for one in ten by over 0.04 eV, or more than its own size. ", "r²SCAN, a meta-GGA": {"k_mesh": "3×3×3, through Γ", "spin": "It was run without spin.", "outcome": "It gives no free carriers.", "undoped_gap_eV": 3.513, "gap_change_eV": 0.015, "conduction_edge": {"shift_eV": 0.019, "weight_kept_percent": 100, "on_the_dopant_percent": 0.3}, "valence_edge": {"shift_eV": 0.004, "weight_kept_percent": 99, "on_the_dopant_percent": 0.0}, "gap_between_the_cell's_filled_and_empty_bands_at_the_k_points_run_eV": 3.526, "conduction_band_at_the_level_that_one_electron_for_each_dopant_would_reach": {"slope_over_the_undoped_band's": 0.99, "with_only_the_seven_nearest_put_down_to_the_array": 0.99, "with_the_array's_own_slowing": 0.99, "weight_kept_percent": 100, "on_the_dopant_percent": 0.2, "on_the_replaced_atom_when_undoped_percent": 0.8}, "scattering_potential_for_electrons_eV_ang3": 32.0}, "TASK, a meta-GGA made for band gaps": {"k_mesh": "3×3×3, through Γ", "spin": "It was run without spin.", "outcome": "It gives no free carriers.", "undoped_gap_eV": 4.573, "gap_change_eV": 0.017, "conduction_edge": {"shift_eV": 0.021, "weight_kept_percent": 100, "on_the_dopant_percent": 0.2}, "valence_edge": {"shift_eV": 0.005, "weight_kept_percent": 99, "on_the_dopant_percent": 0.0}, "gap_between_the_cell's_filled_and_empty_bands_at_the_k_points_run_eV": 4.589, "conduction_band_at_the_level_that_one_electron_for_each_dopant_would_reach": {"slope_over_the_undoped_band's": 0.99, "with_only_the_seven_nearest_put_down_to_the_array": 0.99, "with_the_array's_own_slowing": 0.99, "weight_kept_percent": 100, "on_the_dopant_percent": 0.2, "on_the_replaced_atom_when_undoped_percent": 0.9}, "scattering_potential_for_electrons_eV_ang3": 36.0}, "LAK, a meta-GGA made for gaps and bonding": {"k_mesh": "3×3×3, through Γ", "spin": "It was run without spin.", "outcome": "It gives no free carriers.", "undoped_gap_eV": 3.834, "gap_change_eV": 0.013, "conduction_edge": {"shift_eV": 0.018, "weight_kept_percent": 100, "on_the_dopant_percent": 0.3}, "valence_edge": {"shift_eV": 0.005, "weight_kept_percent": 99, "on_the_dopant_percent": 0.0}, "gap_between_the_cell's_filled_and_empty_bands_at_the_k_points_run_eV": 3.846, "conduction_band_at_the_level_that_one_electron_for_each_dopant_would_reach": {"slope_over_the_undoped_band's": 1.0, "with_only_the_seven_nearest_put_down_to_the_array": 0.99, "with_the_array's_own_slowing": 0.99, "weight_kept_percent": 100, "on_the_dopant_percent": 0.2, "on_the_replaced_atom_when_undoped_percent": 0.9}, "scattering_potential_for_electrons_eV_ang3": 32.0}, "no_result": {"HSE06": "It wasn't run in this cell."}, "agreement": "The methods agree on the number of free carriers. At the undoped lattice the gap widens in r²SCAN, TASK and LAK."}, "run_times": ["PBEsol relaxation of a doped cell in VASP, 6 runs (80 atoms): 224 to 709 s each on 8 vCPUs (AMD EPYC).", "r²SCAN relaxation of a doped cell in VASP, 3 runs (80 to 160 atoms): 1,413 to 3,765 s each on 32 vCPUs (AMD EPYC, Intel Xeon).", "r²SCAN bands of the doped cell in VASP (160 atoms): 2,483 s on 32 vCPUs (AMD EPYC).", "r²SCAN bands of the undoped cell in VASP (160 atoms): 2,200 s on 32 vCPUs (AMD EPYC).", "TASK bands of the doped cell in VASP (160 atoms): 2,131 s on 32 vCPUs (AMD EPYC).", "TASK bands of the undoped cell in VASP (160 atoms): 2,181 s on 32 vCPUs (AMD EPYC).", "LAK bands of the doped cell in VASP (160 atoms): 2,217 s on 32 vCPUs (AMD EPYC).", "LAK bands of the undoped cell in VASP (160 atoms): 1,767 s on 32 vCPUs (AMD EPYC).", "r²SCAN stress of the doped cell in VASP (160 atoms): 2,679 s on 32 vCPUs (Intel Xeon).", "r²SCAN stress of the undoped cell in VASP (160 atoms): 3,319 s on 32 vCPUs (AMD EPYC)."]}